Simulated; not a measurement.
{"formula": "Sc2Hf2C3", "space_group": "C2/m", "property": "orbital make-up of the electronic states", "method": {"name": "r²SCAN, with Löwdin's projections of the states", "program": "our DFT code", "known_error": "In our tests on 61 crystals, our DFT code and VASP agreed within 0.05 eV on a centre and 1 point on a share nine times in ten, but another choice of orbitals often changes a share by 10 to 60% of itself, and typically moves a centre by 0.1 eV, or by 0.3 for an early metal's d and 0.7 for a metal's p."}, "notes": ["Our DFT code projects the states on free atoms' orbitals, made orthogonal by Löwdin's method, and our own script averages over energy, so counts and shares are approximate.", "A shell's centre is the mean energy of the middle 80% of its filled states, over all its element's atoms, and its marks are the means around their 10% and 90% points. Its count includes its share of the bonds, so a formally empty shell has one too.", "Energies are from the Fermi level, and states are counted down to −17 eV. A shell may have gaps between its marks, so its centre is a mean and needn't be a level. Weight in a distant band can pull a mark far out, and the centre too.", "Densities of states are of both spins, and are converged to about 5%, except beside narrow peaks and in dips. Those at the Fermi level are averaged over about 0.1 eV, so beside a steep edge they take in its tail.", "The rest of the states lies in shells that aren't named, such as most elements' outer s, or in no orbital, as between the atoms. Most metals' empty p shells aren't projected on, so their neighbours' counts and shares take in part of that weight.", "The d shell of Sc is wide enough to take in part of the neighbours' states, so its weight in the filled states and at the Fermi level can be too high.", "These states are calculated without spin–orbit coupling, which would split Hf 5d."], "structure": {"cell": {"a": 10.977, "b": 3.293, "c": 5.734, "beta": 100.17}, "sites": [["Sc", "4i", 0.1364, 0, 0.3709], ["Hf", "4i", 0.373, 0, 0.1073], ["C", "2a", 0, 0, 0], ["C", "4i", 0.2473, 0, 0.7551]], "relaxed_in": "r²SCAN", "starting_structure": "a calculated one from the Alexandria database"}, "values": {"filled_shells": {"Sc 3d": {"electrons_per_atom": 1.7, "centre_eV": null, "lower_mark_eV": null, "upper_mark_eV": -0.2}, "Hf 5d": {"electrons_per_atom": 2.8, "centre_eV": null, "lower_mark_eV": null, "upper_mark_eV": -0.7}, "C 2p": {"electrons_per_atom": 3.4, "centre_eV": -2.31, "lower_mark_eV": -4.0, "upper_mark_eV": -1.1}}, "states_at_the_fermi_level_per_eV_per_atom": 0.44, "mean_states_per_eV_per_atom_in_ranges_from_the_fermi_level": {"−1.5 to 0 eV": 0.53, "−0.3 to 0 eV": 0.6, "0 to 0.3 eV": 0.22, "0 to 1.5 eV": 0.29}, "shares_at_the_fermi_level_percent": {"Sc 3d": 44, "Hf 5d": 24, "C 2p": 13, "the rest": 20}, "states_at_the_fermi_level_per_eV_per_atom_of_its_element": {"Sc 3d": 0.68, "Hf 5d": 0.37, "C 2p": 0.13}}, "ground_state": {"method": "r²SCAN", "program": "our DFT code", "energy_above_hull_meV_per_atom": 34, "magnetic_order": "none"}, "notes_on_the_results": {"notes": ["Part of Sc 3d lies far down, among the s bands, which pull its lower mark down to −7.2 eV, and can pull its centre too, which comes out at −1.96 eV, so neither is given as a value.", "Part of Hf 5d lies far down, among the s bands, which pull its lower mark down to −9.2 eV, and can pull its centre too, which comes out at −2.99 eV, so neither is given as a value.", "Within 1.5 eV of the Fermi level the density of states, per eV and atom and averaged over about 0.1 eV, is highest (1.04) at −1.40 eV. It stays above half of that from −2.93 to −1.12 eV, which reaches beyond those 1.5 eV. Within 1.5 eV of the Fermi level it is lowest (0.18) at +0.20 eV."]}, "run_times": {"this_property": ["Our DFT code, r²SCAN single point with density of states (7 atoms, 847 k-points, 5,292-point k-mesh for the density of states): 47 s on 16 vCPUs (AMD EPYC)."]}}